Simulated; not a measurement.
{"formula": "Ni6ZnAl", "space_group": "P4/mmm", "property": "plasma frequency and Fermi velocity", "method": {"name": "r²SCAN", "program": "The DFT code and BoltzTraP2 26.3.1", "known_error": "In our tests on 28 metals, its plasma frequencies missed the measured ones by 13% in the median and were mostly too high, most of all in the magnets Fe and FeSn, at 1.7 and 2.6 times the measured."}, "notes": ["BoltzTraP2 interpolated the bands from 224 irreducible k-points. The sums over the Fermi surface are at 300 K, without spin–orbit coupling. The plasma frequency is Drude's, unscreened. All electrons are taken to have one mean free path λ, which isn't calculated. Correlations that make electrons heavier are left out.", "These are the figures of the magnetic order that is given, and can change much with that order.", "The remaining notes are on the crystal's structure and ground state.", "r²SCAN can give a metal moments that are too large, or that the real one lacks, and can choose the wrong order."], "structure": {"cell": {"a": 3.528, "c": 7.067}, "sites": [["Ni", "1a", 0, 0, 0], ["Ni", "1b", 0, 0, 0.5], ["Ni", "4i", 0, 0.5, 0.2511], ["Zn", "1c", 0.5, 0.5, 0], ["Al", "1d", 0.5, 0.5, 0.5]], "relaxed_in": "r²SCAN", "starting_structure": "a calculated one from the Alexandria database"}, "values": {"plasma_frequency_eV": 4.94, "rms_fermi_velocity_1e5_m_per_s": 4.3, "resistivity_times_mean_free_path_1e-16_ohm_m2": 9.81, "lowest_plasma_frequency_eV": 4.72, "highest_plasma_frequency_eV": 5.05, "resistivity_times_mean_free_path_along_best_axis_1e-16_ohm_m2": 9.55, "resistivity_times_mean_free_path_along_worst_axis_1e-16_ohm_m2": 10.4, "spin_polarisation_of_current_percent": 4}, "ground_state": {"method": "r²SCAN", "program": "dft", "energy_above_hull_meV_per_atom": 11, "magnetic_order": "ferromagnetic"}, "notes_on_the_results": {"notes": ["The plasma frequency is 5.05 eV in the ab plane and 4.72 along c, with a root mean square of 4.94.", "The resistivity times λ is 9.55 × 10⁻¹⁶ Ω m² in the ab plane and 10.4 along c, with a harmonic mean of 9.81.", "The mean plasma frequency is 3.56 eV for the majority spin and 3.43 eV for the minority spin, which add in squares. In these sums the two spins have 0.12 and 0.44 states per eV and atom, with root-mean-square velocities of 6.80 and 3.35 × 10⁵ m/s. With one relaxation time, the current's spin polarisation is 4%, in favour of the majority spin."]}, "run_times": {"this_property": ["r²SCAN single point with band energies, 3 runs (8 atoms, 968 k-points, spin-polarised): from 12 s (bands at 93 k-points) to 29 s (bands at 320 k-points) on 16 vCPUs (AMD EPYC), summing to 58 s.", "BoltzTraP2, band interpolation and Boltzmann transport, 2 runs (8 atoms): 17 s (19 bands, 93 irreducible k-points) and 24 s (20 bands, 224 irreducible k-points) on 4 vCPUs (AMD EPYC).", "Together these used 18 vCPU-minutes."]}}